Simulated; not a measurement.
{"material": "amorphous SiO₂/largely crystalline HfO₂ with an oxide layer of 75% Ba and 25% Lu", "family": "dipole layers between amorphous silica and largely crystalline hafnia", "design": {"dopant": "Ba", "codopant": "Lu", "share": 25}, "added_cations_1e14_per_cm2": {"Ba": 5.44, "Lu": 1.81}, "method": "Learned potentials made this structure. NEP89 quenched the two films, and PET-MAD relaxed them, and then, with every mass set to 25 u, melted the middle of the stack at 5000 K, held it at 3200 K for 4.5 ps, cooled it to 1400 K in 9 ps and then to 100 K, and relaxed it. r²SCAN at 500 eV (PAW, Γ point, dipole correction) then relaxed it for up to 12 steps, towards 0.12 eV/Å. Atoms tagged 0 stayed where the potentials put them, and those tagged 2 moved as one body. The undoped stacks' and crystalline oxides' values were calculated beforehand in the DFT code, with the same PAW files. A threshold shift is the vacuum step of a blank, which is the same stack with a layer of HfO₂, less this stack's.", "check_against_measurements": "This method missed its check: for six elements, differences between mean shifts were 0.32 V off, where 0.25 was allowed and predicting no change gives 0.44. That supports a large change's direction, and not its size. The other quantities are unchecked. No measured shift was compared for Ba. No measured shift was compared for Lu.", "limits": "There is no silicon channel, gate metal or fixed charge, and the layer was put at the interface by hand. The potentials have no explicit long-range electrostatics. PET-MAD's energies favour large dipoles more than r²SCAN's do, so it probably exaggerates differences between layers. The slab's free faces can set its gap. The melt's height is fixed by an assumed volume for each oxide, which the added thickness mostly repeats.", "note": "This is one small glass. Its step scatters from glass to glass by 0.6 to 1.2 V, depending on the layer, so only the mean of many is a prediction. A state's shares are as the DFT code divides it among the atoms, and another division would give other shares.", "zero_of_the_shifts": "The blank only adds HfO₂ to HfO₂, which should shift nothing, yet its vacuum step lies 0.26 ± 0.05 V from that of the stack with no layer, for an unknown cause. So the zero of these shifts is unsure by about that much, and those from the blank were mostly more negative than the measured ones.", "threshold_shift_of_all_cells_V": {"mean": -1.091, "standard_error": 0.083, "cells": 128, "mean_from_the_stack_with_no_layer": -0.827}, "r2SCAN": {"vacuum_step_hafnia_less_silica_eV": -1.436, "slab_gap_eV": 4.164, "highest_filled_state_shares": {"O": 0.94, "Si": 0.03, "Hf": 0.0, "Ba": 0.03, "Lu": 0.0}, "lowest_empty_state_shares": {"O": 0.4, "Si": 0.0, "Hf": 0.6, "Ba": 0.0, "Lu": 0.0}, "threshold_shift_V": -0.459, "largest_force_left_eV_per_angstrom": 0.102, "dopants": {"Ba": {"effective_coordination_number": 6.08, "oxygen_bond_angstrom": 2.725, "share_of_its_oxygens_on_Si": 0.75, "share_of_its_oxygens_on_Hf": 0.39}, "Lu": {"effective_coordination_number": 4.5, "oxygen_bond_angstrom": 2.146, "share_of_its_oxygens_on_Si": 0.8, "share_of_its_oxygens_on_Hf": 0.4}}, "Si_O_Si_bridges": 40, "oxygens_on_one_Si": 16, "O_O_bonds": 0}, "structure_from_the_learned_potentials": {"cell_angstrom": [10.5, 10.5, 30.0], "elements": "O O O O Si Si O Si Si Si Si O O Si O O O O Si O O O Si O O O Si Si O Si Si Si Si O O O O Si O O O Si O Si O O O O Si O O O O O O Si Si O Si O O O O O Si O O O O Si O O Hf O O O O O O O O O O O O O O Hf O Hf O Hf O O Hf O O O O O Hf Hf O Hf O O O O O Hf O Hf Hf Hf O Hf O Hf O Hf O O O O O O Hf Hf Hf O Hf O O O Hf Hf Hf O O O O Hf Hf O O O Ba O Ba O O O O Ba Lu Ba O Lu Ba O Ba", "tags": "11100110101111110100100100100100010101110111101110000011010011101010010111211112112221122211221212112121222222211222121212121112221211212112111211111111111111111", "positions_angstrom": [[10.286, 4.509, 9.454], [1.062, 8.084, 15.416], [1.607, 3.366, 11.017], [1.158, 9.436, 7.535], [10.282, 9.322, 8.341], [0.662, 7.574, 13.963], [1.69, 2.71, 16.88], [3.871, 9.848, 6.849], [1.199, 1.734, 11.072], [7.702, 5.45, 6.801], [3.435, 0.42, 9.609], [3.724, 6.961, 10.923], [9.945, 3.95, 12.858], [8.136, 0.759, 16.411], [2.004, 0.978, 12.354], [10.18, 1.41, 11.318], [6.388, 6.367, 6.602], [2.061, 7.044, 13.193], [8.786, 3.986, 9.194], [4.925, 8.612, 6.679], [10.297, 8.744, 13.236], [4.45, 1.598, 9.171], [5.206, 7.167, 7.362], [2.029, 8.849, 11.433], [5.641, 7.363, 8.927], [8.546, 9.056, 5.761], [6.303, 6.109, 12.92], [4.771, 2.083, 7.658], [7.656, 3.997, 6.066], [1.204, 4.731, 10.139], [1.164, 9.407, 5.923], [3.706, 4.853, 8.258], [9.131, 0.048, 6.164], [4.764, 4.991, 9.523], [3.899, 6.18, 7.322], [8.207, 3.715, 10.695], [9.299, 10.493, 7.794], [8.397, 3.821, 12.318], [5.532, 1.45, 13.844], [6.485, 7.278, 13.986], [9.624, 7.906, 7.881], [2.274, 7.241, 11.572], [3.869, 3.428, 15.603], [7.044, 1.094, 13.424], [3.978, 10.435, 11.061], [0.422, 7.996, 5.515], [1.945, 1.07, 9.775], [6.224, 6.484, 11.321], [5.105, 6.47, 10.187], [3.931, 3.467, 7.426], [6.352, 2.299, 7.525], [4.395, 0.877, 6.614], [0.125, 0.099, 5.458], [2.744, 9.601, 5.665], [5.067, 5.192, 13.391], [2.417, 3.951, 16.06], [9.46, 7.758, 6.245], [9.724, 1.01, 16.456], [7.792, 2.586, 6.872], [8.871, 6.288, 6.025], [10.263, 6.21, 14.12], [7.703, 2.582, 13.072], [7.524, 0.054, 12.307], [8.246, 1.367, 5.882], [2.898, 10.027, 12.226], [8.867, 2.793, 8.083], [1.232, 6.122, 10.993], [2.251, 5.004, 8.956], [7.91, 5.144, 8.406], [10.437, 4.596, 14.286], [3.472, 9.816, 8.437], [10.207, 9.321, 9.923], [2.056, 2.448, 19.257], [2.85, 9.676, 16.945], [1.551, 9.446, 24.539], [8.747, 3.945, 18.748], [3.033, 7.622, 18.854], [7.184, 6.034, 16.993], [5.736, 6.033, 20.521], [6.794, 5.947, 24.542], [3.264, 9.512, 20.731], [3.262, 2.432, 20.918], [1.866, 7.695, 22.723], [9.609, 9.45, 24.49], [9.605, 5.954, 24.497], [8.496, 2.586, 20.909], [0.536, 2.404, 20.676], [5.646, 0.698, 24.111], [4.396, 4.205, 22.529], [8.238, 5.951, 23.02], [8.549, 7.751, 18.85], [4.581, 7.73, 20.345], [4.396, 0.698, 22.524], [7.122, 4.2, 22.726], [7.151, 6.081, 18.921], [7.121, 0.699, 22.726], [3.236, 5.887, 20.806], [4.352, 5.958, 24.488], [8.528, 5.873, 20.788], [0.8, 4.063, 18.83], [5.65, 4.199, 24.114], [4.726, 0.716, 20.466], [7.12, 7.699, 22.729], [4.759, 4.22, 20.438], [1.869, 0.698, 22.722], [9.648, 0.699, 22.536], [9.608, 2.449, 24.491], [6.795, 9.449, 24.542], [1.866, 4.201, 22.717], [2.984, 9.447, 23.006], [4.353, 9.45, 24.479], [10.054, 0.572, 20.394], [2.278, 9.671, 18.834], [0.403, 0.697, 24.117], [9.647, 4.201, 22.537], [5.646, 7.698, 24.115], [0.93, 0.781, 18.797], [0.404, 4.198, 24.118], [8.63, 0.755, 19.079], [0.401, 7.696, 24.121], [0.532, 9.182, 20.019], [1.55, 5.944, 24.54], [8.553, 9.436, 20.886], [1.551, 2.451, 24.534], [6.18, 4.163, 18.88], [5.809, 2.455, 20.729], [7.272, 2.442, 19.249], [2.986, 5.949, 23.009], [8.236, 9.449, 23.018], [4.353, 2.45, 24.478], [9.889, 4.185, 20.401], [6.795, 2.449, 24.538], [7.516, 9.898, 17.071], [3.464, 0.894, 18.871], [8.238, 2.449, 23.017], [9.759, 7.659, 20.437], [2.985, 2.45, 23.004], [7.488, 2.15, 17.029], [6.074, 0.728, 18.884], [9.648, 7.696, 22.536], [0.539, 6.152, 20.076], [2.201, 5.725, 18.954], [7.26, 9.496, 19.167], [4.395, 7.697, 22.526], [9.502, 4.131, 15.514], [3.307, 9.657, 13.701], [8.3, 7.817, 15.594], [5.801, 9.444, 20.67], [4.751, 0.916, 16.452], [3.408, 4.072, 18.936], [7.755, 0.58, 14.835], [7.667, 5.14, 12.946], [5.963, 7.838, 18.77], [1.233, 0.156, 15.174], [9.979, 3.014, 17.201], [3.868, 3.141, 12.893], [1.496, 4.131, 14.622], [9.432, 9.978, 11.683], [6.582, 4.167, 15.518], [2.35, 5.396, 16.845], [3.665, 7.526, 15.425]]}, "structure_after_r2SCAN": {"cell_angstrom": [10.5, 10.5, 30.0], "elements": "O O O O Si Si O Si Si Si Si O O Si O O O O Si O O O Si O O O Si Si O Si Si Si Si O O O O Si O O O Si O Si O O O O Si O O O O O O Si Si O Si O O O O O Si O O O O Si O O Hf O O O O O O O O O O O O O O Hf O Hf O Hf O O Hf O O O O O Hf Hf O Hf O O O O O Hf O Hf Hf Hf O Hf O Hf O Hf O O O O O O Hf Hf Hf O Hf O O O Hf Hf Hf O O O O Hf Hf O O O Ba O Ba O O O O Ba Lu Ba O Lu Ba O Ba", "tags": "11100110101111110100100100100100010101110111101110000011010011101010010111211112112221122211221212112121222222211222121212121112221211212112111211111111111111111", "positions_angstrom": [[10.274, 4.515, 9.507], [1.09, 7.943, 15.423], [1.647, 3.331, 10.983], [1.158, 9.436, 7.535], [10.282, 9.322, 8.341], [0.765, 7.459, 13.95], [1.754, 2.532, 16.52], [3.871, 9.848, 6.849], [1.301, 1.686, 11.128], [7.702, 5.45, 6.801], [3.478, 0.394, 9.612], [3.792, 6.926, 10.934], [9.982, 3.927, 12.652], [8.109, 0.572, 16.088], [2.226, 0.989, 12.358], [10.313, 1.312, 11.467], [6.388, 6.367, 6.602], [2.186, 6.998, 13.197], [8.786, 3.986, 9.194], [4.925, 8.612, 6.679], [10.398, 8.622, 13.208], [4.45, 1.598, 9.171], [5.206, 7.167, 7.362], [2.14, 8.849, 11.478], [5.641, 7.363, 8.927], [8.546, 9.056, 5.761], [6.398, 6.152, 12.893], [4.771, 2.083, 7.658], [7.656, 3.997, 6.066], [1.216, 4.719, 10.152], [1.164, 9.407, 5.923], [3.706, 4.853, 8.258], [9.131, 0.048, 6.164], [4.781, 4.97, 9.515], [3.899, 6.18, 7.322], [8.139, 3.663, 10.646], [9.299, 10.493, 7.794], [8.411, 3.771, 12.252], [5.474, 1.438, 13.342], [6.683, 7.39, 13.836], [9.624, 7.906, 7.881], [2.349, 7.232, 11.581], [3.946, 3.217, 15.258], [7.006, 1.041, 13.121], [4.113, 10.36, 11.0], [0.422, 7.996, 5.515], [1.988, 1.015, 9.812], [6.303, 6.415, 11.269], [5.153, 6.448, 10.173], [3.931, 3.467, 7.426], [6.352, 2.299, 7.525], [4.395, 0.877, 6.614], [0.125, 0.099, 5.458], [2.744, 9.601, 5.665], [5.111, 5.34, 13.434], [2.508, 3.764, 15.714], [9.46, 7.758, 6.245], [9.694, 0.784, 15.994], [7.792, 2.586, 6.872], [8.871, 6.288, 6.025], [10.374, 6.09, 14.004], [7.792, 2.504, 13.017], [7.552, 0.037, 12.019], [8.246, 1.367, 5.882], [3.088, 10.016, 12.214], [8.867, 2.793, 8.083], [1.297, 6.108, 11.014], [2.251, 5.004, 8.956], [7.91, 5.144, 8.406], [10.542, 4.476, 14.085], [3.472, 9.816, 8.437], [10.313, 9.297, 9.914], [2.174, 2.269, 18.893], [3.03, 9.501, 16.653], [1.676, 9.269, 24.182], [8.832, 3.793, 18.423], [3.139, 7.436, 18.5], [7.232, 5.855, 16.712], [5.838, 5.852, 20.194], [6.919, 5.771, 24.185], [3.37, 9.336, 20.381], [3.373, 2.264, 20.563], [1.991, 7.519, 22.365], [9.734, 9.274, 24.132], [9.731, 5.778, 24.14], [8.625, 2.389, 20.56], [0.653, 2.227, 20.304], [5.772, 0.522, 23.754], [4.521, 4.029, 22.172], [8.363, 5.775, 22.663], [8.658, 7.569, 18.495], [4.68, 7.548, 19.993], [4.521, 0.522, 22.167], [7.247, 4.024, 22.369], [7.258, 5.88, 18.634], [7.246, 0.523, 22.369], [3.339, 5.703, 20.45], [4.477, 5.781, 24.13], [8.64, 5.703, 20.446], [0.9, 3.89, 18.478], [5.775, 4.023, 23.757], [4.828, 0.544, 20.115], [7.245, 7.523, 22.372], [4.852, 4.035, 20.088], [1.994, 0.522, 22.365], [9.773, 0.523, 22.179], [9.733, 2.273, 24.134], [6.92, 9.273, 24.185], [1.992, 4.025, 22.359], [3.109, 9.271, 22.649], [4.478, 9.274, 24.122], [10.156, 0.412, 20.024], [2.391, 9.5, 18.496], [0.529, 0.521, 23.76], [9.772, 4.025, 22.18], [5.771, 7.522, 23.758], [1.018, 0.611, 18.392], [0.529, 4.022, 23.761], [8.761, 0.607, 18.696], [0.526, 7.52, 23.763], [0.635, 9.012, 19.659], [1.675, 5.768, 24.183], [8.664, 9.272, 20.524], [1.676, 2.275, 24.176], [6.267, 3.981, 18.548], [5.916, 2.281, 20.409], [7.362, 2.262, 18.935], [3.112, 5.773, 22.652], [8.361, 9.273, 22.661], [4.478, 2.274, 24.121], [10.006, 4.022, 20.046], [6.92, 2.273, 24.181], [7.549, 9.704, 16.772], [3.565, 0.728, 18.525], [8.363, 2.273, 22.66], [9.874, 7.496, 20.082], [3.11, 2.274, 22.647], [7.562, 1.974, 16.756], [6.192, 0.547, 18.583], [9.774, 7.52, 22.179], [0.634, 5.98, 19.723], [2.296, 5.546, 18.599], [7.337, 9.312, 18.844], [4.521, 7.521, 22.169], [9.651, 3.944, 15.309], [3.529, 9.618, 13.675], [8.522, 7.612, 15.523], [5.897, 9.258, 20.346], [4.823, 0.672, 15.89], [3.506, 3.895, 18.585], [7.47, 0.444, 14.599], [7.672, 5.059, 12.929], [6.064, 7.658, 18.447], [1.334, 0.027, 15.0], [10.047, 2.73, 16.928], [4.022, 3.297, 12.528], [1.608, 4.007, 14.293], [9.5, 9.879, 11.672], [6.57, 3.965, 15.356], [2.484, 5.199, 16.515], [3.89, 7.355, 15.31]]}, "run_times": ["melt and quench of 2 cells with the learned potential PET-MAD, 64 runs (161 atoms): 1,954 to 5,116 s each on 4 vCPUs (AMD EPYC, Intel Xeon).", "r²SCAN relaxation, 128 runs (161 atoms): 110 to 1,022 s each on 16 vCPUs (AMD EPYC, Intel Xeon).", "HSE06 single point, 4 runs (161 atoms): 421 to 685 s each on 16 vCPUs (AMD EPYC, Intel Xeon)."]}